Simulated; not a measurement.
{"formula": "Cu2Co3O8", "space_group": "P-1", "property": "Bader charges", "method": {"name": "r²SCAN+U (U = 3 eV on Cu and 2.3 eV on Co), with Bader's analysis of the density", "program": "our DFT code", "known_error": "In our tests on over 100 crystals, our DFT code's and VASP's mean charges of an element differed by 0.01 e in the median, and by about 0.3 e at most, in perchlorates, where our DFT code's match a calculation with all the electrons."}, "notes": ["Sites are numbered by element in the order of the structure's list, and are given only where an element's atoms differ by 0.05 e or more.", "A Bader charge is not an oxidation state: in a salt it's usually smaller, and in an alloy it also counts how the atoms share the space.", "Our own script averages the atoms' charges, and gives any maximum of the density on a bond between two like atoms of a non-metal or metalloid to those atoms.", "The remaining notes are on the crystal's structure and ground state.", "In our tests on ten oxides and oxychlorides of divalent Cu, the gap in r²SCAN with a U missed measured ones by 0.4 eV on average, and was from 1.0 too narrow to 0.4 too wide.", "r²SCAN+U can choose the wrong magnetic order, or give one to a crystal that really has none.", "Where Cu is beyond divalent, the gap and the moments can be false: r²SCAN with a U gave both to LaCuO₃, whose films are paramagnetic metals (Wang et al., arXiv:2504.07369, 2025).", "With a U, an order of the d orbitals can distort a crystal far more than it really does."], "caution": "The crystal's structure or ground state is in some doubt; see the notes after the results.", "values": {"mean_charges_e": {"Cu": 1.4, "Co": 1.57, "O": -0.94}, "charges_of_unlike_sites_e": {"O1": -0.83, "O2": -0.98, "O3": -0.97, "O4": -0.98}, "mean_basin_volumes_Å3": {"Cu": 7.9, "Co": 6.9, "O": 10.1}}, "structure": {"cell": {"a": 4.845, "b": 5.215, "c": 5.531, "alpha": 107.65, "beta": 90.24, "gamma": 116.57}, "sites": [["Cu", "2i", 0.2174, 0.4427, 0.627], ["Co", "1a", 0, 0, 0], ["Co", "2i", 0.4745, 0.9677, 0.2455], ["O", "2i", 0.0508, 0.7611, 0.1638], ["O", "2i", 0.0832, 0.7761, 0.6941], ["O", "2i", 0.4463, 0.2243, 0.0743], ["O", "2i", 0.4825, 0.2495, 0.5532]], "relaxed_in": "r²SCAN+U (U = 3 eV on Cu and 2.3 eV on Co)", "starting_structure": "a calculated one from the Alexandria database"}, "ground_state": {"method": "r²SCAN+U", "program": "our DFT code", "energy_above_hull_meV_per_atom": 116, "magnetic_order": "antiferromagnetic"}, "notes_on_the_results": {"notes": ["The remaining notes are on the crystal's structure and ground state.", "The crystal's relaxation began in space group C2/m with 13 atoms in the primitive cell, and didn't keep that symmetry.", "Against the structure on which the magnetic orders were first compared, the lowest one's relaxation strains the crystal by up to 15.3% and shifts atoms by up to 0.52 Å."]}, "run_times": {"this_property": ["Our DFT code, r²SCAN+U single point with Bader charges (26 atoms, 168 k-points, spin-polarised): 75 s on 16 vCPUs (AMD EPYC)."]}}